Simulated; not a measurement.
{"formula": "Y6SiTe5", "space_group": "C2/m", "property": "optical response and colour of a metal", "method": {"name": "r²SCAN+rVV10", "program": "dft", "known_error": "In our tests on 21 metals, its reflectance near 633 nm missed the measured one by 4 percentage points in the median, but by 19 to 28 in copper, TiN and AuAl₂, and in an earlier test by 38 in VN."}, "notes": ["The spectrum is that of independent particles, without local fields or spin–orbit coupling. The free electrons' damping isn't calculated, but taken as 0.1 eV. The transitions between bands are smeared by 0.1 eV, and their lifetimes, which would smooth peaks and dips, are left out.", "A reflectance is a flat surface's at normal incidence, and the colour is that of its mirror reflection in daylight. They and ε are means over polarisations. The film is free-standing and has that mean ε, and the sunlight is AM1.5G. The sphere is far smaller than the wavelength, and a value for a range is a mean over photon energy. The dip is the lowest clear local minimum from 390 to 750 nm, and its place is only rough.", "The lowest plasmon is taken as the first energy at which ε₁ rises through zero with an ε₂ under 2, or under 5 if that zero is sharp. The strongest peak of energy loss can lie far higher. Over 8 eV ε₁ often grazes zero, so the plasmon can be many eV wide, and another zero could have counted. Its energy hasn't been tested against measurement."], "values": {"unscreened_plasma_energy_of_free_electrons_eV": 3.31, "least_unscreened_plasma_energy_over_polarisations_eV": 3.13, "polarisation_of_plasmon_and_onset": "none, as they are those of the mean ε", "lowest_plasmon_eV": 15.82, "interband_onset_eV": null, "reflectance_percent": {"450 nm": 26, "550 nm": 26, "633 nm": 23, "650 nm": 21}, "permittivity_at_633_nm": {"ε1": 4.5, "ε2": 4.5}, "dip_in_reflectance": {"wavelength_nm": 700, "reflectance_percent": 18}, "interband_ε2": {"0.5 eV": 34, "0.75 eV": 20, "1 eV": 15, "1.25 eV": 6.5, "1.5 eV": 4.0, "2 eV": 4.6, "3 eV": 5.6, "5 eV": 8.9}, "colour_CIELAB": {"L*": 57, "a*": -3, "b*": -1, "C*": 3}, "sunlight_absorbed_by_an_opaque_piece_percent": 60, "daylight_through_a_10_nm_film_percent": 58, "width_of_hyperbolic_range_eV": 0.0, "absorption_of_a_small_sphere_in_water_um2_per_um3": {"400 to 700 nm": 13, "700 to 1350 nm": 17}, "mean_interband_ε2_from_800_to_2500_nm": 15}, "structure": {"cell": {"a": 7.488, "b": 12.948, "c": 7.473, "beta": 109.44}, "sites": [["Y", "4i", 0.2235, 0, 0.7641], ["Y", "8j", 0.2281, 0.1523, 0.2299], ["Si", "2a", 0, 0, 0], ["Te", "2d", 0, 0.5, 0.5], ["Te", "4g", 0, 0.3352, 0], ["Te", "4h", 0, 0.1756, 0.5]], "relaxed_in": "r²SCAN+rVV10", "starting_structure": "a calculated one from the Alexandria database"}, "ground_state": {"method": "r²SCAN+rVV10", "program": "dft", "energy_above_hull_meV_per_atom": 0, "magnetic_order": "none"}, "notes_on_the_results": {"notes": ["The free electrons' plasma energy is 3.31 eV (3.5 at 54° from a, 3.3 along b and 3.1 at 35° from c). The mean ε₁ first rises through zero at 1.59 eV, but with an ε₂ of 3.9 that is too damped to count as a plasmon. With such a loss a zero counts only if its width is under a fifth of its energy, and this one's width is 0.50 eV. The lowest zero that is sharp, or has little loss, is the plasmon at 15.82 eV.", "Up to 8 eV, the mean ε₂ of the transitions between bands has a local peak of 10 at 4.3 eV. It is already over 1 at 0.3 eV, the lowest energy that is looked at, so no onset is given. A clear window, in which it stays under 1 just above the plasmon, is looked for only where the plasmon lies under 5 eV.", "At 633 nm, depending on the polarisation, the reflectance runs from 22 to 24%, a contrast of 3 points by the unrounded values.", "Between 0.5 and 5 eV, a small sphere of it in water absorbs with its most prominent peak at 1.46 eV, where its cross-section for each volume is 30 μm² per μm³ and ε is −3.2 + 4.7i for the polarisation that absorbs most. By 5 eV that cross-section has risen further, to 40. The sphere's plasmon needs ε₁ near −3.5 and a small ε₂.", "From 5.77 eV to 5.93 eV, ε₁ is negative for one polarisation and positive for another, and that is the widest of several such stretches. But to count as hyperbolic it has to be larger in size than ε₂ in both, and no such range is 0.05 eV wide. Within that stretch it comes nearest at 5.82 eV, where ε is −0.38 + 9.6i at 4° from a and 0.34 + 9.1i along b."]}, "run_times": {"this_property": ["r²SCAN+rVV10 single point with independent-particle optics (12 atoms, 192 k-points, 48-point k-mesh for the optics, 199 bands, k·p interpolation between the k-points): 52 s on 16 vCPUs (AMD EPYC)."]}}